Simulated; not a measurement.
{"formula": "Ge4Se9", "space_group": "Pca2_1", "property": "point defect", "of": {"defect": "Sb on Se's site", "site": ["Se", "4a", 0.1466, 0.341, 0.4809]}, "method": {"name": "HSE06 supercell at one k-point, with the atoms relaxed from where r²SCAN+rVV10 left them after a search in PBEsol, and corrected for its size, with r²SCAN+rVV10's changes of energy in a larger supercell of 208 atoms", "program": "VASP 6.6.1, with our DFT code for the band gap and the permittivities, and pydefect 0.10.1 for the correction", "known_error": "Only two deep acceptors' levels were checked, which were 0.06 and 0.13 eV deeper than measured; those tests had no larger supercell and no relaxation in the hybrid."}, "notes": ["Only the nearest neighbours are listed, so longer bonds may be left out. An element's sites are numbered in the order in which the structure lists them.", "The remaining notes are on the crystal's structure and ground state.", "The gap in r²SCAN+rVV10 is typically 20 to 30% too narrow, by our tests."], "caution": "Some of these results are doubtful; see the notes after them.", "structure": {"cell": {"a": 17.842, "b": 7.03, "c": 12.094}, "sites": [["Ge", "4a", 0.0418, 0.1752, 0], ["Ge", "4a", 0.145, 0.6793, 0.498], ["Ge", "4a", 0.1691, 0.8101, 0.9217], ["Ge", "4a", 0.2261, 0.308, 0.934], ["Se", "4a", 0.0082, 0.329, 0.8312], ["Se", "4a", 0.0436, 0.8386, 0.9793], ["Se", "4a", 0.0525, 0.7569, 0.6317], ["Se", "4a", 0.1093, 0.8286, 0.3295], ["Se", "4a", 0.149, 0.2954, 0.0922], ["Se", "4a", 0.1466, 0.341, 0.4809], ["Se", "4a", 0.1774, 0.5366, 0.8083], ["Se", "4a", 0.2157, 0.0538, 0.8058], ["Se", "4a", 0.2432, 0.7878, 0.0811]], "relaxed_in": "r²SCAN+rVV10", "starting_structure": "a measured one from the Crystallography Open Database"}, "values": {"host_band_gap_eV": 2.36, "stable_charges": [1, 0, -1], "transition_levels": [{"charges": "+1/0", "above_valence_band_eV": 0.89, "below_conduction_band_eV": 1.47}, {"charges": "0/-1", "above_valence_band_eV": 1.73, "below_conduction_band_eV": 0.62}], "capture_of_a_carrier": {"charge_before": -1, "captures": "hole", "zero_phonon_line_eV": 1.73, "relaxation_energy_eV": 0.3, "mean_phonon_energy_meV": 26, "huang_rhys_factor": null, "classical_barrier_to_nonradiative_capture_eV": 1.73, "emission_peak_if_radiative_eV": 1.43, "emission_width_at_300_K_eV": 0.3}}, "ground_state": {"method": "r²SCAN+rVV10", "program": "our DFT code", "energy_above_hull_meV_per_atom": 6, "magnetic_order": "none"}, "notes_on_the_results": {"notes": ["Charges from +1 to −1 were calculated, in a supercell of 104 atoms whose images lie 14.0 Å apart. There, at one mean-value k-point, away from Γ, VASP relaxed 59 defect structures with PBEsol, and then, with r²SCAN+rVV10, the best at each charge that the defect held. A relaxation stops, often at its first step in the second functional, once it is predicted to gain under 4 meV more in the first or 8 meV in the second, and that gain is counted. One that runs out of steps may have up to 50 meV left. The size correction (after Kumagai and Oba) uses a static permittivity taken as 5.4 to 10.0 by axis. In our DFT code's perturbation theory with r²SCAN a polar vibration is too near zero in frequency to fix the permittivity, and that vibration is taken as real and very soft. Each of three sites of Se had its own search through the charges. The numbers here are for the site Se6, on which the defect costs least in r²SCAN+rVV10, to within 0.05 eV, at a charge of 0. Of the nine sites that Se has, only three were calculated.", "VASP then relaxed the perfect cell and three of the defect's structures in HSE06, on the same lattice but without dispersion forces. The perfect cell's atoms moved by up to 0.04 Å, which gained 0.16 eV, and the defect's structures were given the same moves beforehand. The valence-band top is the perfect cell's highest level, moved by r²SCAN's step from its k-point to the true top. The gap of 2.36 eV is HSE06's by our DFT code on r²SCAN's structure, plus the 0.08 eV by which relaxing widened it at the cell's k-point.", "With r²SCAN+rVV10, VASP also relaxed the states that are stable or nearly so in a larger supercell, of 208 atoms whose images lie 18.5 Å apart, and corrected them likewise. That changed their energies by −0.02 eV at +1, +0.01 eV at 0 and 0.00 eV at −1. HSE06 wasn't run in that cell, and its energies at those charges are given the same changes.", "As the Fermi level rises through the gap, the defect's charge goes from +1 to 0, then −1. (+1/0) lies 0.89 eV above the valence-band top and 1.47 eV below the conduction-band bottom. (0/−1) lies 1.73 eV above the valence-band top and 0.62 eV below the conduction-band bottom.", "Counting from the valence-band top, the study from r²SCAN+rVV10's energies, in HSE06's gap of 2.28 eV on r²SCAN's structure, has (+1/0) at 0.69 eV; (0/−1) at 1.61 eV.", "At a charge of −1, it has 2 Ge at 2.54 to 2.58 Å, where Se had 2 Ge at 2.34 to 2.37 Å, and lies 0.6 Å off the site. At a charge of 0, with one unpaired electron and 76% of the atoms' spin on one Sb, it has 2 Ge at 2.62 Å, where Se had 2 Ge at 2.34 to 2.37 Å, and lies 0.5 Å off the site. At a charge of +1, it has 1 Se at 2.59 Å and 2 Ge at 2.64 to 2.68 Å, where Se had 2 Ge at 2.34 to 2.37 Å, and lies 1.4 Å off the site, and one Ge atom has moved 1.0 Å off its site.", "The defect's own relaxation in HSE06 gained 0.02 eV at +1, 0.01 eV at 0 and 0.03 eV at −1.", "At a charge of −1 the defect can capture a hole from the valence-band top, which frees 1.73 eV. The atoms then move, by 11.3 amu^½ Å in mass-weighted distance, and give 0.30 eV to phonons, so the emission peaks at 1.43 eV. Of that relaxation, 0.06 eV is the correction for the cell's size, mostly for the ions' polarisation beyond it. The motion and its forces are only those within the cell. By the forces that set off that motion, the phonons' mean energy is 26 meV, and so the Huang–Rhys factor is 12. That makes the band 0.21 eV wide at half its height in the cold, and 0.30 eV at 300 K. The two states' parabolas cross 1.7 eV up, which is the classical barrier to capture without light. Any error in HSE06's gap passes into these energies. Stiff modes rule the phonons' mean energy, and far softer ones the atoms' motion, so that Huang–Rhys factor can't be trusted. In our one test, HSE06 put the emission of C in GaN 0.6 eV too low.", "The levels on the other sites are only for information, and are from r²SCAN+rVV10's energies in the first supercell, counted from HSE06's valence-band top. On Se7 it costs 0.05 eV more in mid-gap, and has (+1/0) at 0.91 eV; (0/−1) at 0.99 eV. On Se5 it costs 0.05 eV less in mid-gap, and has (+1/0) at 0.70 eV; (0/−1) at 1.60 eV."]}, "run_times": {"this_property": ["Our DFT code, r²SCAN single point (52 atoms, 8 k-points): 72 s on 4 vCPUs (AMD EPYC).", "Our DFT code, r²SCAN single point (52 atoms, 36 k-points): 72 s on 16 vCPUs (AMD EPYC).", "Our DFT code, r²SCAN single point with band energies, 3 runs (52 atoms): from 37 s (8 k-points, bands at 4 k-points) to 88 s (8 k-points, bands at 27 k-points) on 16 vCPUs (AMD EPYC), summing to 2.9 min.", "Our DFT code, HSE06 single point (52 atoms, 4 k-points): 8.1 min on 32 vCPUs (AMD EPYC).", "Our DFT code, r²SCAN DFPT Γ-point phonons, permittivity and Born charges with their ground state (52 atoms, 12 k-points, further k-points of its own for the field's response): 16 min on 16 vCPUs (AMD EPYC).", "pydefect, finite-size charge corrections, 62 runs: 2 to 4 s each on 4 vCPUs, summing to 2.7 min.", "Its runs, timed or not, include those on the perfect crystal, and the semilocal search for the defect's structures."]}}